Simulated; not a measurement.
{"series": "Crystals of Ga2 with 4 ligands bound by 1 C, 2 ligands bound by 1 N and 1 O to 2 metal atoms", "what_changes": "the ligands, or the crystal's form", "about": "These values are gathered from the members' own records, and the series may have further members that aren't given here. A pair of members is compared in the methods that have both. The methods disagree on it if two put it in opposite orders, each by more than any stated margin, and it's otherwise too close to tell if one is within that margin. Signs are counted likewise. A percentage is null where the mean size is within the margin. Agreement between methods doesn't show that they're right.", "quantities": [{"quantity": "the static energy of sublimation, in kJ/mol", "methods_and_checks": ["Plane-wave PAW DFT in VASP 6.6.1, at 520 eV, without spin–orbit coupling. rev-vdW-DF2 relaxed the crystal, with its cell and in its starting symmetry unless a mode at Γ proved clearly unstable, and the free molecule. r²SCAN-D4, r²SCAN+rVV10 and, in all but the dearest crystals, PBE0-D4 are single points on those structures. The compound is taken to stay this crystal and to evaporate whole: melting, other crystal forms, the loss of a ligand and decomposition weren't calculated, so a value doesn't show that it can be sublimed. In a check against measurements, rev-vdW-DF2 met our marks for enthalpies and temperatures, but missed our mark for changes between like compounds. They're mostly halides, carbonyls, cyclopentadienyls and β-diketonates, with no amide or alkoxide. Some vibrations, single points and gases' shapes were redone after its first scores. On 69 measured crystals the enthalpy's mean error was 13% in rev-vdW-DF2, 13% in r²SCAN-D4, 19% in r²SCAN+rVV10 and 11% in PBE0-D4, with biases of +8%, +3%, +17% and +3%. Part of that is the measurements', as two of one compound differ by 13% on average, in the 39 that have several. In rev-vdW-DF2 the change between 92 like pairs was off by 14 kJ/mol (81% of its mean size), with the right sign in 40 of the 53 changes of 10 kJ/mol or more. On 29, the kelvins at which a measured pressure is reached were off by 8%, 12%, 8% and 12%, in that order of methods, and the pressures by a mean 1.0, 1.6, 1.0 and 1.7 powers of ten. For the 16 metal-organics, hypothetical packings included, log10 of the calculated pressure over the measured one averaged +1.2, +1.9, +0.1 and +2.4, and 9 M(acac)3's entropies of sublimation were 12 to 20% too high, which r²SCAN+rVV10's high enthalpies offset. Hypothetical packings were off by 24% in 25 enthalpies and 15% in 6 temperatures, in rev-vdW-DF2. The worst temperature, ZrBr4's, was off by -44%."], "members": [{"member": "Ga2(C2H6NO)2(Me)4 (C2H6NO is CN(C)[O-]; Me is [CH3-]) in P2_1/c, COD 7013678", "rev-vdW-DF2": 104.4, "r²SCAN-D4": 101.2, "r²SCAN+rVV10": 109.9, "PBE0-D4": 100.9}, {"member": "Ga2(C2H6NO)2(Et)4 (C2H6NO is NCC[O-]; Et is C[CH2-]) in P2_1/c, hypothetical, packed as its analogue in COD 4067685", "note": "In the gas Ga–N is over 6% from the crystal's length, so the molecule's own bonding changes as it leaves.", "rev-vdW-DF2": 124.5, "r²SCAN-D4": 122.0, "r²SCAN+rVV10": 133.5, "PBE0-D4": 116.3}, {"member": "Ga2(dmae)2(Me)4 (dmae is CN(C)CC[O-]; Me is [CH3-]) in Pccn, hypothetical, packed as its analogue in COD 4339026", "rev-vdW-DF2": 115.3, "r²SCAN-D4": 109.4, "r²SCAN+rVV10": 120.8, "PBE0-D4": 105.9}, {"member": "Ga2(dmap)2(Me)4 (dmap is CN(C)CC(C)[O-]; Me is [CH3-]) in P2_1/c, hypothetical, packed as its analogue in COD 4339027", "rev-vdW-DF2": 118.4, "r²SCAN-D4": 111.0, "r²SCAN+rVV10": 124.3, "PBE0-D4": 105.7}, {"member": "Ga2(C6H12NO)2(Me)4 (C6H12NO is CC([O-])=NC(C)(C)C; Me is [CH3-]) in C2/m, hypothetical, packed as its analogue in COD 4327514", "note": "One k-point may be too few for the crystal's vibrations (its gap is 4.6 eV, and their cell has forces of up to 0.04 eV/Å), so the entropy and its lowest modes are less sure. Free GaC8H18NO (the monomer) has an imaginary mode, of 38i cm⁻¹, so the entropy is less sure.", "rev-vdW-DF2": 123.9, "r²SCAN-D4": 113.8, "r²SCAN+rVV10": 127.2, "PBE0-D4": 111.1}, {"member": "Ga2(C6H14NO)2(Me)4 (C6H14NO is CNCC(C)(C)C[O-]; Me is [CH3-]) in P2_1/c, hypothetical, packed as its analogue in COD 7004765", "rev-vdW-DF2": 135.8, "r²SCAN-D4": 127.3, "r²SCAN+rVV10": 143.1, "PBE0-D4": 120.4}, {"member": "Ga2(C7H8NO)2(Me)4 (C7H8NO is CC([O-])c1ccccn1; Me is [CH3-]) in P2/c, COD 1542285", "rev-vdW-DF2": 151.4, "r²SCAN-D4": 146.4, "r²SCAN+rVV10": 159.0, "PBE0-D4": 146.3}, {"member": "Ga2(C7H10NO)2(Me)4 (C7H10NO is [O-]N=C1CC2CCC1C2; Me is [CH3-]) in C2/c, COD 7007897", "rev-vdW-DF2": 149.5, "r²SCAN-D4": 140.0, "r²SCAN+rVV10": 156.3, "PBE0-D4": 139.7}, {"member": "Ga2(C7H16NO2)2(Me)4 (C7H16NO2 is COCCNCC(C)(C)[O-]; Me is [CH3-]) in P-1, hypothetical, packed as its analogue in COD 4083481", "rev-vdW-DF2": 149.0, "r²SCAN-D4": 136.1, "r²SCAN+rVV10": 155.2, "PBE0-D4": 127.5}, {"member": "Ga2(C6H9F3NO)2(Me)4 (C6H9F3NO is CC(C)(C)N=C([O-])C(F)(F)F; Me is [CH3-]) in P2_1/c, hypothetical, packed as its analogue in COD 4327515", "rev-vdW-DF2": 123.6, "r²SCAN-D4": 111.5, "r²SCAN+rVV10": 131.6, "PBE0-D4": 106.4}, {"member": "Ga2(CH2SiMe3)4(dmae)2 (CH2SiMe3 is C[Si](C)(C)[CH2-]; dmae is CN(C)CC[O-]) in C2/c, hypothetical, packed as its analogue in COD 4064162", "rev-vdW-DF2": 170.5, "r²SCAN-D4": 151.9, "r²SCAN+rVV10": 172.8, "PBE0-D4": 145.8}, {"member": "Ga2(C7H10F6NO2)2(Me)4 (C7H10F6NO2 is COCCNCC([O-])(C(F)(F)F)C(F)(F)F; Me is [CH3-]) in P2_1/c, hypothetical, packed as its analogue in COD 4314280", "note": "The molecule's bonds changed as the crystal relaxed, so its start may be wrong. In the gas Ga–O is over 6% from the crystal's length, so the molecule's own bonding changes as it leaves.", "rev-vdW-DF2": 172.1, "r²SCAN-D4": 156.1, "r²SCAN+rVV10": 183.5, "PBE0-D4": 145.5}], "agreement": {"margin": 2.0, "all methods": {"on_each_member's_sign": {"agree": 12, "disagree": 0}, "on_each_pair's_order": {"agree": 55, "disagree": 1, "too_close_to_tell": 10}}, "r²SCAN-D4 against rev-vdW-DF2": {"on_each_member's_sign": {"agree": 12, "disagree": 0}, "on_each_pair's_order": {"agree": 58, "disagree": 0, "too_close_to_tell": 8}, "mean_difference": -9.31, "mean_absolute_difference_as_percent_of_the_mean_size": 6.8, "mean_absolute_difference_in_changes_between_members_as_percent_of_their_mean_size": 23.0}, "r²SCAN+rVV10 against rev-vdW-DF2": {"on_each_member's_sign": {"agree": 12, "disagree": 0}, "on_each_pair's_order": {"agree": 60, "disagree": 0, "too_close_to_tell": 6}, "mean_difference": 6.57, "mean_absolute_difference_as_percent_of_the_mean_size": 4.8, "mean_absolute_difference_in_changes_between_members_as_percent_of_their_mean_size": 10.9}, "PBE0-D4 against rev-vdW-DF2": {"on_each_member's_sign": {"agree": 12, "disagree": 0}, "on_each_pair's_order": {"agree": 55, "disagree": 0, "too_close_to_tell": 11}, "mean_difference": -13.9, "mean_absolute_difference_as_percent_of_the_mean_size": 10.2, "mean_absolute_difference_in_changes_between_members_as_percent_of_their_mean_size": 34.3}}}, {"quantity": "the temperature at which the crystal's vapour pressure is 133 Pa, in K", "methods_and_checks": ["Plane-wave PAW DFT in VASP 6.6.1, at 520 eV, without spin–orbit coupling. rev-vdW-DF2 relaxed the crystal, with its cell and in its starting symmetry unless a mode at Γ proved clearly unstable, and the free molecule. r²SCAN-D4, r²SCAN+rVV10 and, in all but the dearest crystals, PBE0-D4 are single points on those structures. The compound is taken to stay this crystal and to evaporate whole: melting, other crystal forms, the loss of a ligand and decomposition weren't calculated, so a value doesn't show that it can be sublimed. Every method shares rev-vdW-DF2's harmonic vibrations. The crystal has no thermal expansion or disorder, which overstates the entropy of sublimation and the pressure. The gas is ideal, with one conformer and any mirror image. Above its melting point the real pressure is the liquid's, which is lower. In a check against measurements, rev-vdW-DF2 met our marks for enthalpies and temperatures, but missed our mark for changes between like compounds. They're mostly halides, carbonyls, cyclopentadienyls and β-diketonates, with no amide or alkoxide. Some vibrations, single points and gases' shapes were redone after its first scores. On 69 measured crystals the enthalpy's mean error was 13% in rev-vdW-DF2, 13% in r²SCAN-D4, 19% in r²SCAN+rVV10 and 11% in PBE0-D4, with biases of +8%, +3%, +17% and +3%. Part of that is the measurements', as two of one compound differ by 13% on average, in the 39 that have several. In rev-vdW-DF2 the change between 92 like pairs was off by 14 kJ/mol (81% of its mean size), with the right sign in 40 of the 53 changes of 10 kJ/mol or more. On 29, the kelvins at which a measured pressure is reached were off by 8%, 12%, 8% and 12%, in that order of methods, and the pressures by a mean 1.0, 1.6, 1.0 and 1.7 powers of ten. For the 16 metal-organics, hypothetical packings included, log10 of the calculated pressure over the measured one averaged +1.2, +1.9, +0.1 and +2.4, and 9 M(acac)3's entropies of sublimation were 12 to 20% too high, which r²SCAN+rVV10's high enthalpies offset. Hypothetical packings were off by 24% in 25 enthalpies and 15% in 6 temperatures, in rev-vdW-DF2. The worst temperature, ZrBr4's, was off by -44%."], "members": [{"member": "Ga2(C2H6NO)2(Me)4 (C2H6NO is CN(C)[O-]; Me is [CH3-]) in P2_1/c, COD 7013678", "rev-vdW-DF2": 351.0, "r²SCAN-D4": 339.0, "r²SCAN+rVV10": 370.0, "PBE0-D4": 338.0}, {"member": "Ga2(C2H6NO)2(Et)4 (C2H6NO is NCC[O-]; Et is C[CH2-]) in P2_1/c, hypothetical, packed as its analogue in COD 4067685", "note": "In the gas Ga–N is over 6% from the crystal's length, so the molecule's own bonding changes as it leaves.", "rev-vdW-DF2": 384.0, "r²SCAN-D4": 382.0, "r²SCAN+rVV10": 417.0, "PBE0-D4": 364.0}, {"member": "Ga2(dmae)2(Me)4 (dmae is CN(C)CC[O-]; Me is [CH3-]) in Pccn, hypothetical, packed as its analogue in COD 4339026", "rev-vdW-DF2": 370.0, "r²SCAN-D4": 355.0, "r²SCAN+rVV10": 392.0, "PBE0-D4": 343.0}, {"member": "Ga2(C6H12NO)2(Me)4 (C6H12NO is CC([O-])=NC(C)(C)C; Me is [CH3-]) in C2/m, hypothetical, packed as its analogue in COD 4327514", "note": "One k-point may be too few for the crystal's vibrations (its gap is 4.6 eV, and their cell has forces of up to 0.04 eV/Å), so the entropy and its lowest modes are less sure. Free GaC8H18NO (the monomer) has an imaginary mode, of 38i cm⁻¹, so the entropy is less sure.", "rev-vdW-DF2": 292.0, "r²SCAN-D4": 286.0, "r²SCAN+rVV10": 316.0, "PBE0-D4": 282.0}, {"member": "Ga2(C7H10F6NO2)2(Me)4 (C7H10F6NO2 is COCCNCC([O-])(C(F)(F)F)C(F)(F)F; Me is [CH3-]) in P2_1/c, hypothetical, packed as its analogue in COD 4314280", "note": "The molecule's bonds changed as the crystal relaxed, so its start may be wrong. In the gas Ga–O is over 6% from the crystal's length, so the molecule's own bonding changes as it leaves.", "rev-vdW-DF2": 355.0, "r²SCAN-D4": 340.0, "r²SCAN+rVV10": 401.0, "PBE0-D4": 312.0}], "agreement": {"margin": 5.0, "all methods": {"on_each_member's_sign": {"agree": 5, "disagree": 0}, "on_each_pair's_order": {"agree": 7, "disagree": 2, "too_close_to_tell": 1}}, "r²SCAN-D4 against rev-vdW-DF2": {"on_each_member's_sign": {"agree": 5, "disagree": 0}, "on_each_pair's_order": {"agree": 9, "disagree": 0, "too_close_to_tell": 1}, "mean_difference": -10.0, "mean_absolute_difference_as_percent_of_the_mean_size": 2.9, "mean_absolute_difference_in_changes_between_members_as_percent_of_their_mean_size": 17.2}, "r²SCAN+rVV10 against rev-vdW-DF2": {"on_each_member's_sign": {"agree": 5, "disagree": 0}, "on_each_pair's_order": {"agree": 8, "disagree": 1, "too_close_to_tell": 1}, "mean_difference": 28.8, "mean_absolute_difference_as_percent_of_the_mean_size": 8.2, "mean_absolute_difference_in_changes_between_members_as_percent_of_their_mean_size": 32.0}, "PBE0-D4 against rev-vdW-DF2": {"on_each_member's_sign": {"agree": 5, "disagree": 0}, "on_each_pair's_order": {"agree": 8, "disagree": 0, "too_close_to_tell": 2}, "mean_difference": -22.6, "mean_absolute_difference_as_percent_of_the_mean_size": 6.4, "mean_absolute_difference_in_changes_between_members_as_percent_of_their_mean_size": 39.4}}}]}